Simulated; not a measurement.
{"formula": "V2FePd8", "space_group": "C2/m", "property": "magnetocrystalline anisotropy and orbital moments", "method": {"name": "r²SCAN with spin–orbit coupling, in the projected form, by second variation, summed by tetrahedra, without the spins' canting", "program": "dft", "known_error": "On 20 ferromagnetic metals in our tests, given their measured structures and orders, it had the measured easy direction for 16 and the anisotropy constant within a factor of two for 10, but another order can reverse its sign. r²SCAN has no unique form for spins that can tilt. On 60 random magnets with small cells, in the DFT code but with smearing, older PAW data and coarser k-meshes, the spin–orbit part in its multicollinear form, which we trust less, differed from the projected form's by a median of 21%, and had the other sign for 6."}, "notes": ["In the calculated order, spins are parallel out to 2.87 Å, and opposed in all of the Fe–V pairs at 3.88 Å and in none of the Fe–Fe pairs at 3.92 Å. The real crystal's pattern can be another.", "The anisotropy is for 0 K, and includes the dipolar energy. We haven't tested the orbital moments against measurements.", "An element's sites are numbered as they come in the structure.", "The remaining notes are on the crystal's structure and ground state.", "r²SCAN puts the magnetic metals Cr, Fe and Co too low in energy beside many of their compounds, so one that has been made can seem unstable, most of all where that element is among its competing phases.", "r²SCAN can give a metal moments that are too large, or that the real one lacks, and can choose the wrong order."], "structure": {"cell": {"a": 13.866, "b": 3.916, "c": 6.112, "beta": 105.65}, "sites": [["V", "4i", 0.2774, 0, 0.3562], ["Fe", "2a", 0, 0, 0], ["Pd", "4i", 0.0969, 0, 0.455], ["Pd", "4i", 0.1796, 0, 0.917], ["Pd", "4i", 0.3564, 0, 0.8027], ["Pd", "4i", 0.4558, 0, 0.2645]], "relaxed_in": "r²SCAN", "starting_structure": "a calculated one from the Alexandria database"}, "values": {"anisotropy_constant_MJ_per_m3": 0.22, "anisotropy_energy_meV_per_magnetic_atom": 0.074, "easy_axis": "[1 0 −0.12]", "hard_axis": "[0.14 0 1]", "direction_is_clear_of_the_k_point_error": true, "orbital_moments_μB": {"spins along [1 0 −0.12]": {"V": 0.009, "Fe": 0.069, "Pd1": 0.012, "Pd2": 0.021, "Pd3": 0.011, "Pd4": 0.017}, "spins along b": {"V": 0.017, "Fe": 0.065, "Pd1": 0.008, "Pd2": 0.018, "Pd3": 0.009, "Pd4": 0.019}}}, "ground_state": {"method": "r²SCAN", "program": "dft", "energy_above_hull_meV_per_atom": 34, "magnetic_order": "ferrimagnetic"}, "notes_on_the_results": {"notes": ["Spin–orbit coupling is added to the collinear state by second variation. In r²SCAN the spin moments within atomic spheres are V −1.69, Fe 3.51, Pd2 0.13, Pd3 0.03, Pd4 0.14 μB. The magnetic atoms are taken to be those of V and Fe.", "The easiest direction is [1 0 −0.12]. Spins along b cost 0.074 meV per magnetic atom more, and along [0.14 0 1], the hardest, 0.183. The barrier between the first two is K = 0.222 MJ/m³, to within about 0.061 from the k-points and how they are summed.", "In meV per magnetic atom, the energy along b less that along [1 0 −0.12] is made of +0.118 from spin–orbit coupling in second variation with smearing, −0.014 from removing the smearing and −0.030 from the dipolar fields between the atoms (without a sample's shape). Half the change in each element's spin–orbit energy is V +0.017, Fe +0.011, Pd +0.097. That splits what two elements cause together equally between them, and would add up to the first part if second order were exact.", "Orbital moments are means over a site's atoms, projected on orthogonalised (Löwdin) atomic orbitals, in second variation, and positive where parallel to the atom's spin.", "The dipolar part is summed over the spin density of the run without spin–orbit coupling. It leaves out each atom's field on itself, taking an atom to be all the points that lie nearest to it. With touching spheres as the atoms, it would be −0.031 meV per magnetic atom, in place of −0.030.", "In its projected form, r²SCAN sees the spin density only along the direction that is being tested, so a tilt of the spins away from that direction has no exchange field. Symmetry lets the spins cant when they lie along some of these directions. The projected form leaves out the energy of that canting, which can exceed the whole anisotropy, and reverse its sign.", "The finest k-mesh has 2,160 points. The directions' energies are summed on it by tetrahedra, which have no smearing but converge more slowly with the k-mesh. The density, the spin and orbital moments and the elements' shares have a Gaussian smearing of 0.1 eV. The PAW data and the cutoff, of 561 eV, are the defaults of the DFT code."]}, "run_times": {"this_property": ["r²SCAN single point (11 atoms, 270 k-points, spin-polarised): 76 s on 8 vCPUs (Intel Xeon).", "NumPy and SciPy, dipolar sum over the spin density: 9 s on 8 vCPUs (Intel Xeon).", "r²SCAN single point with force-theorem magnetic anisotropy, continued from the converged state (11 atoms, 270 k-points, 2,160-point k-mesh for the non-self-consistent bands, spin-polarised): 11 min on 8 vCPUs (Intel Xeon).", "Together these used 1.7 vCPU-hours."]}}